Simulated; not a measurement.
{"formula": "C4H5DyN2O7S", "space_group": "P2_1/c", "property": "band gap", "method": {"name": "HSE06, without phonons or spin–orbit coupling", "program": "our DFT code", "known_error": "In our tests on crystals other than halides to which it gave 4 to 6 eV, HSE06 missed 14 measured band gaps by 0.4 eV on average, nearly always too narrow, and 28 edges of absorption by as much, either way."}, "notes": ["Real 4f levels can lie within the gap, and absorb light below it.", "Coordinates of k are in the reciprocal axes of the conventional cell.", "The remaining notes are on the crystal's structure and ground state.", "Dy is calculated as trivalent, with its 4f electrons held in the core, so their moment and levels are left out. Its PAW file is pslibrary's, regenerated with an added f projector that was set by agreement with VASP."], "values": {"band_gap_eV": 4.82, "gap_type": "direct", "valence_top_at": "Γ", "conduction_bottom_at": "Γ", "least_direct_gap_eV": 4.82}, "structure": {"cell": {"a": 11.055, "b": 6.403, "c": 11.995, "beta": 107.7}, "sites": [["Dy", "4e", 0.1599, 0.1362, 0.1057], ["C", "4e", 0.2742, 0.2239, 0.891], ["C", "4e", 0.3889, 0.2344, 0.9918], ["C", "4e", 0.485, 0.7379, 0.9976], ["C", "4e", 0.4891, 0.2288, 0.1763], ["O", "4e", 0.0424, 0.0215, 0.2245], ["O", "4e", 0.0502, 0.6795, 0.5099], ["O", "4e", 0.133, 0.0103, 0.6004], ["O", "4e", 0.1754, 0.1563, 0.9128], ["O", "4e", 0.1991, 0.6227, 0.9389], ["O", "4e", 0.2623, 0.6967, 0.627], ["O", "4e", 0.2791, 0.2188, 0.2923], ["N", "4e", 0.3746, 0.2135, 0.1012], ["N", "4e", 0.4238, 0.7434, 0.8805], ["H", "4e", 0.0359, 0.0585, 0.8102], ["H", "4e", 0.0823, 0.5267, 0.8045], ["H", "4e", 0.3291, 0.7236, 0.8437], ["H", "4e", 0.4327, 0.7189, 0.0593], ["H", "4e", 0.4875, 0.722, 0.2302], ["S", "4e", 0.1628, 0.6765, 0.0423]], "relaxed_in": "r²SCAN+rVV10", "starting_structure": "a measured one from the Crystallography Open Database"}, "ground_state": {"method": "r²SCAN+rVV10", "program": "our DFT code", "energy_above_hull_meV_per_atom": 92, "band_gap_eV": 3.96, "magnetic_order_without_4f_moments": "none"}, "notes_on_the_results": {"notes": ["The valence bands are as high at the zone-boundary point k = (0.5, 0, 0), to within 0.01 eV."]}, "run_times": {"this_property": ["Our DFT code, HSE06 single point with band energies (80 atoms, 9 k-points, bands at 7 k-points): 6.2 min on 32 vCPUs (AMD EPYC)."]}}